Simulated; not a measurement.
{"formula": "Ba4AsPO", "space_group": "Cmcm", "property": "effective masses", "method": {"name": "r²SCAN+rVV10 without spin–orbit coupling or phonons, as the bare bands' conductivity masses, averaged over each edge's carriers at 300 K", "program": "The DFT code and BoltzTraP2 26.3.1", "known_error": "In our tests against HSE06 with spin–orbit coupling, r²SCAN's mean masses were 8% off for the electrons of 12 semiconductors and 13% off for the holes of nine, which were mostly too light."}, "notes": ["A carrier's mass is the harmonic mean over directions.", "The distance to the next band is the least at one k-point, among the states within 0.1 eV of the edge.", "Coordinates of k are in the reciprocal axes of the conventional cell."], "caution": "The crystal's structure or ground state is in some doubt; see the notes after the results.", "values": {"electron_mass_mₑ": 0.3, "electron_masses_by_direction_mₑ": {"along a": 0.23, "along c": 0.23, "along b": 0.84}, "electron_density_of_states_mass_mₑ": 0.33, "effective_density_of_conduction_states_at_300_K_per_cm3": 4.8e+18, "conduction_bottom_at": "zone-boundary point k = (0, 1, 0)", "distance_to_the_next_conduction_band_eV": 0.54, "hole_mass_mₑ": 0.49, "hole_masses_by_direction_mₑ": {"along a": 0.35, "along c": 0.36, "along b": 1.8}, "hole_density_of_states_mass_mₑ": 1.0, "effective_density_of_valence_states_at_300_K_per_cm3": 2.7e+19, "valence_top_at": "zone-boundary point k = (0, 1, 0)", "distance_to_the_next_valence_band_eV": 0.0}, "structure": {"cell": {"a": 7.232, "b": 17.072, "c": 7.236}, "sites": [["Ba", "4c", 0, 0.0708, 0.25], ["Ba", "4c", 0, 0.4232, 0.25], ["Ba", "8d", 0.25, 0.25, 0], ["As", "4c", 0, 0.6135, 0.25], ["P", "4c", 0, 0.8847, 0.25], ["O", "4c", 0, 0.2551, 0.25]], "relaxed_in": "r²SCAN+rVV10", "starting_structure": "a calculated one from the Alexandria database"}, "ground_state": {"method": "r²SCAN+rVV10", "program": "dft", "energy_above_hull_meV_per_atom": 8, "magnetic_order": "none"}, "notes_on_the_results": {"notes": ["Two bands meet at the valence top.", "The remaining notes are on the crystal's structure and ground state.", "At its size, the gap in r²SCAN+rVV10 is typically 20 to 40% too narrow, by our tests, and can be under half the real one."]}, "run_times": {"this_property": ["r²SCAN+rVV10 single point with band energies, 6 runs (14 atoms, 24 k-points): from 8 s (bands at 27 k-points) to 26 s (bands at 320 k-points) on 16 vCPUs (AMD EPYC), summing to 2.0 min.", "BoltzTraP2, band interpolation and Boltzmann transport (14 atoms, 7 bands, 659 irreducible k-points): 11 s on 4 vCPUs (AMD EPYC).", "Together these used 32 vCPU-minutes."]}}